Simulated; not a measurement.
{"title": "A matched pair for the selective deposition of Ru: Ru(dmpd)₂, with no inhibitor, on oxidised Ru and on SiO₂", "precursor": "Ru(dmpd)₂ [bis(2,4-dimethylpentadienyl)ruthenium]", "co-reactant": "H₂ [hydrogen]", "series": ["Selective deposition: Ru(dmpd)₂ [bis(2,4-dimethylpentadienyl)ruthenium], with no inhibitor, on two surfaces. The first is each member in turn, and the second is amorphous SiO₂ with 4.1 OH per nm²", "Selective deposition: each precursor, with no inhibitor, on two surfaces. The first is a disordered RuO₂ layer on Ru(0001), with 3.8 OH per nm² (a model of ruthenium's native oxide), and the second is amorphous SiO₂ with 4.1 OH per nm²"], "method": "Plane-wave PAW DFT, on periodic slabs. Learned potentials quenched any glass and proposed the poses and paths, and r²SCAN+rVV10 refined the lowest, so it gives the structures, bond lengths and charges. The other functionals' energies are single points on those structures, with hybrids only where the slab has a gap. A lower pose or path may exist, and only a few sorts of first reaction were searched.", "known_errors": "Such calculations failed our test of whether they predict a measured selectivity. A kinetic rule, which we fixed beforehand, turned their energies into a call of growth on one surface, on the other, or with no selectivity. It was right for 22 of 50 published cases (44%), where always saying “no selectivity” is right for 25. Of the 25 selective cases it got 6 and had 3 backwards, and it called 9 of the other 25 selective. Where all the functionals agreed it was right for 19 of 38. On 24 further cases it got 11, as does that same guess. This tests the slabs, the energies and that rule together, and says nothing of any one energy's accuracy. The simpler comparisons of rates that are given here weren't tested themselves, and neither they nor the methods' agreement should be read as a forecast of whether or where a film grows. Each surface is one small, ideal patch, which is taken to stay as it is. A rate is that of the most reactive site that was found, however scarce, so a face with few such sites can seem as reactive as one with many. Steps, grain boundaries, dirt, later reactions, the precursor's decomposition in the gas and the growth of nuclei are left out, so a ratio of first steps' rates isn't a film's selectivity. This method's transition states missed our check against measurements: r²SCAN+rVV10 put 18 of 19, mostly of small molecules on silicon and metals, lower against the gas than experiments do, and was off by 0.38 eV on average (76% of their mean size, or 3.7 decades in a rate at 250 °C), and rev-vdW-DF2 by 0.30 eV (59%). A second check judged r²SCAN+rVV10's mean errors by pass marks that we fixed beforehand. Its measurements are mostly of small molecules, and its desorptions mostly of weakly bound ones, near 200 K. The 55 free-energy barriers to desorption from metals were 22% off, mostly too high, which passes, but is no better than guessing one value for all (rev-vdW-DF2 was 30% off, mostly too low, and misses). Without Au and Ag r²SCAN+rVV10's error is 32%, which would miss. The 31 on bare oxides and graphite were 18% off, which passes (rev-vdW-DF2 was 29% off, and misses). The 20 prefactors of desorption were 1.5 decades off, mostly too high, which only just passes, but is no better than guessing one value for all. The 16 free-energy barriers to a first reaction on metals were 26% off, mostly too low, which misses (rev-vdW-DF2 was 26% off, mostly too low, and misses). The 14 free-energy barriers to a layer's decomposition on metals were 51% off, mostly too high, which misses, and is no better than guessing one value for all (rev-vdW-DF2 was 50% off, and misses). The worst was four times too high, in a perfect layer that left its fragments no free site, and 3 more layers gave no value. The 10 chances that a precursor reacts at a collision were 4.2 decades off, too high in 8, which misses, and is no better than guessing one value for all (rev-vdW-DF2 was 4.0 decades off, too high in 8, and misses). About half of those references are our estimates from the dose that saturates a face, whereas the calculation is for its best site. The 12 chances that H₂ or CH₄ reacts at a collision with a metal were 1.6 decades off, too high in 12, which passes (rev-vdW-DF2 was 1.0 decades off, too high in 10, and passes). The 43 full layers' densities were 27% off, which misses. On metals the outcome was right for 42 of 43 molecules that react on heating, and 18 of 27 that leave whole, which misses. Another 5 of its slowest cases hadn't ended. No rate was checked for a precursor of Mo, Ru or Hf, on a native oxide, or for any precursor on a layer. The SiO₂ slab isn't in its lowest form. The values here count from the slab as it was prepared, unless they say otherwise.", "definitions": "Energies are electronic ones, in eV, with no zero-point term. A binding energy, a top and a reaction energy count from the surface and the molecule apart, and are negative where they lie lower. A reaction's top is its highest saddle, or what stands in for one, and its products may lie higher still. Its barrier is that top above the whole molecule's bound state, as it's given. No barrier was searched between that state and the gas or a path's start, so the desorption barrier is taken as the binding's size. A reaction's values are those of the site where its path was followed, and its product may lie lower at another. A table of the fastest reaction's rates takes each method's own fastest at each temperature. A star marks what is bound to the surface, and ·H a molecule or ligand that has taken up a hydrogen.", "rates": {"about": "Rates are by transition-state theory, from each named method's energies on r²SCAN+rVV10's structures, with a value for each temperature. The spread is the range of the methods' logarithms. rev-vdW-DF2 and optB88-vdW are close kin, so their agreement shows little. Gases are ideal, with their translation, rigid rotation, symmetry number and spin. Calculated vibrations are r²SCAN+rVV10's harmonic ones, of the whole molecule and of the surface's light atoms that it engages. A small imaginary one counts as real, and any under 50 cm⁻¹ is raised to that. Estimated vibrations come from a rule of ours, which turns a gas's rigid motions into soft vibrations and is fitted to calculated ones, so their prefactors are only typical ones. On 919 calculated states, most of them outside that fit, it misses the free energy's thermal part by 12% on average (about 13-fold in a rate at 280 °C), and by far more with bulky ligands, so it's shifted to match a like calculated state where there is one. Where H₂ meets a precursor's fragment, the estimate for a top or an added product is instead the median of the like calculated ones, which misses those by 7% on average. Every site is taken to cover 0.2 nm², to match the calculated one, to ignore its neighbours and to trap each molecule that strikes it while it's empty. Desorption follows from that by detailed balance. “At once” marks a constant over kT/h, about 10¹³ s⁻¹, where this theory fails and no spread is given. A reaction's rate is how fast an unreacted site is converted for good, if that were its only reaction. A product can fall back until its by-product leaves, or until a further step uses it up, which is assumed to take a second. Only the time that a site spends unreacted is counted, so a rate can exceed that step's. The rate includes the wait for a molecule, so it can't exceed the collisions, and methods that all reach that limit may still differ on the barrier. Tunnelling, other conformers and a weakly bound molecule's free gliding are left out, so the spread isn't the whole error. These are single steps on an ideal face, and not rates of growth.", "celsius": [150, 250, 350], "pressures_Pa": {"precursor": 10, "co-reactant": 100}}, "surfaces": {"oxidised Ru": {"is": "a disordered RuO₂ layer on Ru(0001), with 3.8 OH per nm² (a model of ruthenium's native oxide)", "note": "This is one patch of 1.6 nm², whose sites differ from each other and from other patches', and it has many forms of much the same energy. Its thickness and oxygen content were set, and not calculated. In r²SCAN+rVV10 some of its Ru have weak moments, which weren't checked against a measurement.", "work_function_eV": {"r²SCAN+rVV10": 5.54}}, "SiO₂": {"is": "amorphous SiO₂ with 4.1 OH per nm²", "note": "This is one patch of 1.5 nm² of one glass, whose sites differ from each other and from other patches'. It has strained small rings, and hollows about 5 Å deep.", "slab's_band_edges_from_the_vacuum_eV": {"r²SCAN+rVV10": {"highest_filled": -8.15, "lowest_empty": -1.93}, "HSE06-D3(BJ)": {"highest_filled": -9.09, "lowest_empty": -1.75}}}}, "precursor_on_the_clean_surfaces": {"oxidised Ru": {"cell": "1.57 nm², 132 atoms before the gas, 1×1 k-points and 540 eV", "whole_molecule": {"held_by": "1 bond between its C and the face's Ru", "shortest_distances_Å": {"its C to the face's Ru": 2.15}, "its_most_stretched_bond": "Ru–C, by 10%", "bader_charge_of_the_bound_molecule_e": 0.62, "binding_energy_eV": {"r²SCAN+rVV10": -1.7, "rev-vdW-DF2": -1.21, "optB88-vdW": -1.58, "spread": "0.49 eV (29%)"}, "vibrations": "calculated", "desorption": {"log10_prefactor_per_second_at_250_C": 18.4, "log10_rate_constant_per_second": {"r²SCAN+rVV10": [-0.7, 2.9, 5.4], "rev-vdW-DF2": [5.2, 7.7, 9.4], "optB88-vdW": [0.7, 4.1, 6.4], "spread": [5.9, 4.8, 4.0]}}}, "fastest_reaction_by_r²SCAN+rVV10_at_250_C": {"equation": "O–H* + Ru(dmpd)₂ → O–Ru(dmpd)* + Hdmpd", "sort": "exchange of its dmpd with the face's O–H", "lengths_at_its_top_Å": {"O–H, parting": 1.27, "H–C, forming": 1.38, "Ru–O, forming": 2.07}, "barrier_eV": {"r²SCAN+rVV10": 1.0, "rev-vdW-DF2": 0.83, "optB88-vdW": 0.85, "spread": "0.17 eV (17%)"}, "top_eV": {"r²SCAN+rVV10": -0.7, "rev-vdW-DF2": -0.38, "optB88-vdW": -0.74, "spread": "0.36 eV (51%)"}, "desorption_barrier_of_the_by_product_eV": {"r²SCAN+rVV10": 1.24, "rev-vdW-DF2": 1.0, "optB88-vdW": 1.14, "spread": "0.24 eV (19%)"}, "vibrations": "calculated", "log10_prefactor_per_second_at_250_C": 13.2}, "other_reactions": [{"equation": "Ru(dmpd)₂ → RuC₁₄H₂₂*, with new covalent bonds", "doubts": ["Some of these results are doubtful; see the notes after them."], "r²SCAN+rVV10": {"top_eV": -0.22, "reaction_energy_eV": -1.48}, "notes_on_the_results": {"doubts": ["At 250 °C its product mostly falls back.", "Its reaction energy is that of a lower form of the product, to which no way was calculated."]}}, {"equation": "Ru(dmpd)₂ → C₁₄H₂₁Ru* + H*, by C–H scission", "r²SCAN+rVV10": {"top_eV": -0.21, "reaction_energy_eV": -1.61}}, {"equation": "Ru(dmpd)₂ → Ru(dmpd)* + dmpd*", "doubts": ["Some of these results are doubtful; see the notes after them."], "r²SCAN+rVV10": {"top_eV": 0.09, "reaction_energy_eV": -2.13}, "notes_on_the_results": {"doubts": ["Another proposed path, which might be lower, came to nothing in DFT.", "Its saddle is very loose, or another motion's."]}}]}, "SiO₂": {"cell": "1.45 nm², 101 atoms before the gas, 1×1 k-points and 540 eV", "whole_molecule": {"held_by": "no bond or hydrogen bond, going by distances", "shortest_distances_Å": {"its Ru to the face's H": 2.83}, "bader_charge_of_the_bound_molecule_e": 0.08, "binding_energy_eV": {"r²SCAN+rVV10": -1.28, "rev-vdW-DF2": -1.14, "optB88-vdW": -1.51, "HSE06-D3(BJ)": -1.37, "ωB97M-V": -1.39, "spread": "0.37 eV (29%)"}, "vibrations": "calculated", "desorption": {"log10_prefactor_per_second_at_250_C": 18.0, "log10_rate_constant_per_second": {"r²SCAN+rVV10": [4.3, 6.9, 8.7], "rev-vdW-DF2": [5.9, 8.2, 9.8], "optB88-vdW": [1.6, 4.7, 6.8], "HSE06-D3(BJ)": [3.2, 6.0, 7.9], "ωB97M-V": [2.9, 5.8, 7.8], "spread": [4.3, 3.5, 3.0]}}}, "fastest_reaction_by_r²SCAN+rVV10_at_250_C": {"equation": "O–H* + Ru(dmpd)₂ → O–Ru(dmpd)* + Hdmpd", "doubts": ["Its top is the highest structure on the lowest way through all that DFT's search calculated, and may be no true saddle.", "Some of these results are doubtful; see the notes after them."], "sort": "exchange of its dmpd with the face's O–H", "lengths_at_its_top_Å": {"O–H, parting": 1.35, "H–C, forming": 1.41, "Ru–O, forming": 3.38}, "barrier_eV": {"r²SCAN+rVV10": 0.69, "rev-vdW-DF2": 0.67, "optB88-vdW": 0.67, "HSE06-D3(BJ)": 0.81, "ωB97M-V": 0.9, "spread": "0.23 eV (33%)"}, "top_eV": {"r²SCAN+rVV10": -0.59, "rev-vdW-DF2": -0.47, "optB88-vdW": -0.84, "HSE06-D3(BJ)": -0.56, "ωB97M-V": -0.5, "spread": "0.37 eV (63%)"}, "desorption_barrier_of_the_by_product_eV": {"r²SCAN+rVV10": 1.68, "rev-vdW-DF2": 1.51, "optB88-vdW": 1.65, "HSE06-D3(BJ)": 1.41, "ωB97M-V": 1.55, "spread": "0.27 eV (16%)"}, "vibrations": "calculated", "log10_prefactor_per_second_at_250_C": 12.4, "notes_on_the_results": {"doubts": ["An approximate top stands in for its transition state, so its rate is rough.", "Its rate has the by-product leave before the product takes its settled form. If the two go together, the reaction may last more readily than its rate says, by up to 1.1 decades in r²SCAN+rVV10 at 250 °C."]}}}}, "co_reactant_on_the_clean_surface": {"oxidised Ru": {"cell": "1.57 nm², 132 atoms before the gas, 1×1 k-points and 540 eV", "whole_molecule": {"held_by": "no bond or hydrogen bond, going by distances", "shortest_distances_Å": {"its H to the face's Ru": 1.98}, "its_most_stretched_bond": "H–H, by 6%", "bader_charge_of_the_bound_molecule_e": 0.08, "binding_energy_eV": {"r²SCAN+rVV10": -0.27, "rev-vdW-DF2": -0.15, "optB88-vdW": -0.15, "spread": "0.12 eV (44%)"}, "vibrations": "calculated", "desorption": {"log10_rate_constant_per_second": {"r²SCAN+rVV10": ["at once", "at once", "at once"], "rev-vdW-DF2": ["at once", "at once", "at once"], "optB88-vdW": ["at once", "at once", "at once"]}}}, "fastest_reaction_by_r²SCAN+rVV10_at_250_C": {"equation": "OH* + H₂ → H* + H₂O", "sort": "condensation of its H–H with the face's O–H group", "lengths_at_its_top_Å": {"H–H, parting": 0.86, "H–O, forming": 1.56, "Ru–H, forming": 1.87}, "barrier_eV": {"r²SCAN+rVV10": 0.54, "rev-vdW-DF2": 0.55, "optB88-vdW": 0.61, "spread": "0.07 eV (13%)"}, "top_eV": {"r²SCAN+rVV10": 0.27, "rev-vdW-DF2": 0.4, "optB88-vdW": 0.46, "spread": "0.19 eV (70%)"}, "reaction_energy_with_the_by_product_in_the_gas_eV": {"r²SCAN+rVV10": 0.39, "rev-vdW-DF2": 0.43, "optB88-vdW": 0.5, "spread": "0.11 eV (28%)"}, "desorption_barrier_of_the_by_product_eV": {"r²SCAN+rVV10": 1.27, "rev-vdW-DF2": 1.13, "optB88-vdW": 1.16, "spread": "0.14 eV (11%)"}, "vibrations": "calculated", "log10_prefactor_per_second_at_250_C": 12.2}, "log10_rate_of_the_fastest_reaction_per_site_per_second": {"r²SCAN+rVV10": [-0.8, 0.0, 0.5], "rev-vdW-DF2": [-2.4, -1.3, -0.6], "optB88-vdW": [-3.0, -1.8, -1.0], "spread": [2.2, 1.8, 1.5]}, "other_reactions": [{"equation": "H₂ → H* + H*", "r²SCAN+rVV10": {"top_eV": -0.2, "reaction_energy_eV": -0.72}, "notes_on_the_results": {"doubts": ["At 250 °C its product mostly falls back."]}}]}}, "co_reactant_on_what_the_precursor_leaves_at_250_C": {"oxidised Ru": {"cell": "1.57 nm², 150 atoms before the gas, 1×1 k-points and 540 eV", "doubts": ["Some of these results are doubtful; see the notes after them."], "whole_molecule": {"held_by": "no bond or hydrogen bond, going by distances", "shortest_distances_Å": {"its H to the face's O": 2.73}, "bader_charge_of_the_bound_molecule_e": 0.0, "binding_energy_eV": {"r²SCAN+rVV10": -0.2, "rev-vdW-DF2": -0.18, "optB88-vdW": -0.24, "spread": "0.06 eV (30%)"}, "vibrations": "calculated", "desorption": {"log10_prefactor_per_second_at_250_C": 12.4, "log10_rate_constant_per_second": {"r²SCAN+rVV10": [11.1, 11.4, 11.5], "rev-vdW-DF2": [11.4, 11.6, 11.7], "optB88-vdW": [10.7, 11.0, 11.3], "spread": [0.7, 0.6, 0.4]}}}, "fastest_reaction_by_r²SCAN+rVV10_at_250_C": {"equation": "Ru(dmpd)* + H₂ → RuH* + Hdmpd", "doubts": ["Some of these results are doubtful; see the notes after them."], "sort": "transfer of its hydrogen to the fragment's dmpd", "lengths_at_its_top_Å": {"H–H, parting": 1.32, "H–C, forming": 1.64, "Ru–H, forming": 1.62}, "reaction_energy_with_the_by_product_in_the_gas_eV": {"r²SCAN+rVV10": 1.92, "rev-vdW-DF2": 1.72, "optB88-vdW": 1.84, "spread": "0.20 eV (10%)"}, "desorption_barrier_of_the_by_product_eV": {"r²SCAN+rVV10": 2.47, "rev-vdW-DF2": 2.02, "optB88-vdW": 2.13, "spread": "0.45 eV (18%)"}, "vibrations": "calculated", "log10_prefactor_per_second_at_250_C": 10.2, "notes_on_the_results": {"doubts": ["By r²SCAN+rVV10 at 250 °C its product mostly falls back, so its rate rests on the assumed further step, and would be higher if that is quicker.", "Its rate has the by-product leave before the product takes its settled form. If the two go together, the reaction may last more readily than its rate says, by up to 4.5 decades in r²SCAN+rVV10 at 250 °C.", "A path with a saddle 0.10 eV lower was passed over, for its poorer product or its other stages."]}}, "other_reactions": [{"equation": "Ru(dmpd)* + H₂ → RuH(dmpd)* + H*, with that H on an atom that held the fragment", "doubts": ["Some of these results are doubtful; see the notes after them."], "notes_on_the_results": {"doubts": ["At 250 °C its product mostly falls back.", "Another proposed path, which might be lower, came to nothing in DFT.", "A stretch of its way has no located saddle, and a higher one may lie there."]}}], "notes_on_the_results": {"doubts": ["The face has rearranged under the bound molecule, in that 1 of its Ru–O bonds parted. The binding includes that, and no barrier to it was searched for."]}}, "SiO₂": {"cell": "1.45 nm², 119 atoms before the gas, 1×1 k-points and 540 eV", "whole_molecule": {"held_by": "2 bonds between its H and the face's Ru", "shortest_distances_Å": {"its H to the face's Ru": 1.74}, "its_most_stretched_bond": "H–H, by 15%", "bader_charge_of_the_bound_molecule_e": -0.04, "binding_energy_eV": {"r²SCAN+rVV10": -0.6, "rev-vdW-DF2": -0.51, "optB88-vdW": -0.49, "HSE06-D3(BJ)": -0.58, "ωB97M-V": -0.62, "spread": "0.13 eV (22%)"}, "vibrations": "calculated", "desorption": {"log10_prefactor_per_second_at_250_C": 15.5, "log10_rate_constant_per_second": {"r²SCAN+rVV10": [9.6, 10.7, 11.5], "rev-vdW-DF2": [10.6, 11.5, 12.2], "optB88-vdW": [10.8, 11.7, 12.3], "HSE06-D3(BJ)": [9.9, 10.9, 11.7], "ωB97M-V": [9.4, 10.6, 11.4], "spread": [1.4, 1.1, 0.9]}}}, "fastest_reaction_by_r²SCAN+rVV10_at_250_C": {"equation": "Ru(dmpd)* + H₂ → RuH* + Hdmpd", "doubts": ["Some of these results are doubtful; see the notes after them."], "sort": "transfer of its hydrogen to the fragment's dmpd", "lengths_at_its_top_Å": {"H–H, parting": 1.56, "H–C, forming": 1.7, "Ru–H, forming": 1.62}, "reaction_energy_with_the_by_product_in_the_gas_eV": {"r²SCAN+rVV10": 2.47, "rev-vdW-DF2": 2.83, "optB88-vdW": 2.83, "HSE06-D3(BJ)": 2.21, "ωB97M-V": 2.01, "spread": "0.82 eV (33%)"}, "desorption_barrier_of_the_by_product_eV": {"r²SCAN+rVV10": 2.86, "rev-vdW-DF2": 3.07, "optB88-vdW": 3.05, "HSE06-D3(BJ)": 2.59, "ωB97M-V": 2.41, "spread": "0.66 eV (23%)"}, "vibrations": "calculated", "log10_prefactor_per_second_at_250_C": 13.2, "notes_on_the_results": {"doubts": ["By r²SCAN+rVV10 at 250 °C its product mostly falls back, so its rate rests on the assumed further step, and would be higher if that is quicker.", "The total spin changes on its way, and that crossing wasn't calculated."]}}, "other_reactions": [{"equation": "Ru(dmpd)* + H₂ → RuH(dmpd)* + H*, with that H on an atom that held the fragment", "notes_on_the_results": {"doubts": ["At 250 °C its product mostly falls back."]}}]}}, "comparison": {"about": "These are calculated steps on ideal slabs, and no forecast of whether or where a film grows, even where the methods agree. A rule that we built on such steps called 22 of 50 published cases of selective deposition rightly (44%), where always saying “no selectivity” gets 25. What follows comes from the same states as the rates above. The precursor's uptake is how often an empty site gains it for at least a second. Where the bound molecule stays that long, every collision is assumed to count, less any that a calculated saddle before that state turns back. Otherwise it's the collisions times the chance of its likeliest reaction that leaves its central atom there. It has a range where a product can fall back or carry that atom off, or where the whole molecule, if it ignored its neighbours, would fill most sites but leaves within a second, as the further step that uses that state up takes a second or no time. Where r²SCAN+rVV10 has a by-product leave within that second, its calculated exit is the further step, and gives no range.", "log10_of_the_precursor's_uptake_on_oxidised Ru_over_that_on_SiO₂": {"r²SCAN+rVV10": [9.6, 7.4, 5.8], "rev-vdW-DF2": [8.6, 5.7, 3.7], "optB88-vdW": ["0.0 to 6.0", 4.5, 3.4], "spread": [9.6, 2.9, 2.4]}, "at_250_C": "By r²SCAN+rVV10, on oxidised Ru the precursor is taken up by reacting (O–H* + Ru(dmpd)₂ → O–Ru(dmpd)* + Hdmpd), at about 10^4 s⁻¹. On SiO₂ the precursor is taken up by reacting (O–H* + Ru(dmpd)₂ → O–Ru(dmpd)* + Hdmpd), at very roughly 10^-3 s⁻¹. On SiO₂ the top is approximate, so the rate is rough. On SiO₂ that reaction may have an easier way than the one that is given, so the rate may be too low. Its calculated uptake is at least tenfold faster on oxidised Ru by all 3 methods."}, "run_times": {"about": "Measured hours of all the calculations that this pair draws on, most of which other records share. A card is a GPU.", "programs": ["dft", "dft", "PET-MAD-S 1.6.0", "PET-OMat-S 1.0.0", "dft-python", "simple-dftd3 1.7"], "r²SCAN+rVV10": {"core_hours": 5688.7, "card_hours": 0.99}, "rev-vdW-DF2": {"core_hours": 230.07}, "optB88-vdW": {"core_hours": 245.44}, "HSE06-D3(BJ)": {"core_hours": 15.56, "card_hours": 0.04}, "ωB97M-V": {"core_hours": 124.5, "card_hours": 0.11}, "searches, and other runs": {"core_hours": 1463.89, "card_hours": 0.16}}}